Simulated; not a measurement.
{"material": "amorphous Al₄₉Si₂₈Hf₂₃ oxide", "nominal_atomic_percent": {"Al": 17.79, "Hf": 8.35, "O": 63.7, "Si": 10.16}, "how_its_cells_were_made": "The learned potential PET-MAD-S 1.6 cooled 6 melts of about 101 atoms (starting temperature 3900 to 4500 K) at 86 to 98 K/ps, with its pressure corrected to DFT's, to 45% of their starting temperature, and then to 300 K in a few ps. VASP, in r²SCAN+rVV10 without spin, then relaxed each glass's atoms and volume at 0 K. Springs kept the hot anions from pairing. So fast a quench leaves more disorder than a real glass has, and the composition may really crystallise or unmix.", "cell": "Number 4 of 6. One cell's values scatter about the glass's.", "atoms_in_the_cell": {"Al": 18, "Hf": 9, "O": 65, "Si": 10}, "structure": {"method": "A learned potential's quench, last relaxed in r²SCAN+rVV10 by our DFT code.", "cubic_cell_side_angstrom": 10.749, "positions_angstrom": {"Al": [[4.49, 2.27, 6.2], [6.14, 7.32, 6.02], [3.35, 3.0, 8.59], [2.85, 2.66, 3.56], [9.98, 1.25, 6.38], [3.83, 6.56, 10.16], [2.85, 7.92, 6.44], [6.93, 8.58, 3.66], [6.92, 0.53, 1.81], [8.94, 5.36, 0.04], [0.32, 9.21, 7.66], [4.47, 10.43, 2.43], [4.42, 5.62, 7.18], [4.74, 2.56, 0.84], [5.23, 4.51, 4.5], [6.55, 6.89, 9.16], [7.39, 2.2, 4.62], [7.41, 2.62, 10.21]], "Hf": [[1.76, 0.01, 4.86], [10.49, 3.21, 3.82], [7.14, 0.54, 7.54], [8.15, 5.5, 3.67], [0.93, 6.56, 9.1], [8.82, 10.16, 10.33], [0.67, 0.44, 1.69], [2.4, 4.37, 0.97], [6.17, 5.51, 1.14]], "O": [[0.12, 1.58, 4.84], [9.0, 3.52, 10.54], [7.44, 7.08, 4.66], [10.45, 1.07, 10.63], [5.6, 10.32, 8.56], [8.88, 0.1, 8.48], [4.19, 5.61, 0.89], [5.57, 5.62, 5.77], [3.46, 4.34, 4.49], [0.83, 3.44, 0.2], [7.49, 1.59, 3.04], [1.48, 3.67, 2.99], [6.21, 4.93, 3.12], [9.78, 8.09, 7.4], [7.84, 1.12, 0.31], [7.35, 5.67, 10.13], [7.48, 9.36, 6.76], [9.85, 9.75, 1.37], [7.06, 9.64, 0.67], [6.23, 3.47, 0.51], [4.95, 5.98, 8.85], [2.75, 5.96, 6.46], [3.07, 1.85, 5.17], [4.53, 7.52, 6.9], [5.65, 8.75, 4.99], [10.08, 2.78, 7.18], [1.95, 10.11, 0.75], [1.4, 5.97, 1.62], [5.63, 0.65, 5.89], [1.69, 6.32, 4.2], [10.19, 6.4, 10.32], [3.98, 1.48, 7.81], [10.16, 2.28, 2.02], [10.21, 5.29, 3.5], [3.84, 10.39, 4.08], [3.75, 9.94, 6.63], [7.21, 6.97, 7.48], [4.25, 3.81, 7.26], [0.22, 5.22, 7.86], [8.24, 1.29, 5.92], [7.94, 8.41, 9.32], [6.15, 10.04, 2.94], [0.43, 10.65, 6.64], [4.37, 9.1, 1.33], [1.63, 8.01, 7.69], [8.49, 3.68, 4.45], [10.52, 7.64, 2.82], [0.33, 10.12, 3.44], [1.0, 4.11, 5.63], [3.8, 3.22, 2.15], [5.56, 7.52, 10.55], [8.54, 9.23, 3.62], [2.15, 1.09, 2.9], [6.92, 2.19, 8.63], [0.42, 9.3, 9.49], [1.74, 3.05, 8.05], [8.29, 5.47, 1.69], [6.43, 7.52, 2.17], [2.57, 7.85, 10.15], [2.9, 10.25, 9.09], [5.79, 2.95, 5.07], [2.03, 8.86, 5.19], [5.15, 0.98, 1.42], [2.43, 5.41, 9.79], [3.61, 2.96, 10.32]], "Si": [[8.23, 8.3, 7.69], [5.86, 8.59, 1.03], [2.2, 5.15, 5.17], [0.56, 3.77, 7.28], [4.82, 10.1, 5.35], [1.98, 9.36, 10.08], [0.64, 6.31, 2.97], [9.91, 9.11, 2.89], [4.11, 10.64, 8.12], [10.25, 2.6, 0.39]]}}, "density": {"method": "The volume that VASP's r²SCAN+rVV10 gave after the learned potential's quench.", "known_error": "It was 4% from the measured density (root mean square) in 45 oxide glasses and dense films.", "g_per_cm3": 4.56}, "thermal_conductivity": {"method": "Calculated by the harmonic theory of Allen and Feldman, in r²SCAN+rVV10 without spin, by our plane-wave PAW DFT code. That relaxed the cell's atoms again at its volume, to 0.003 eV/Å, and found its force constants by perturbation theory, at 500 eV and Γ. They were interpolated to 4×4×4 wavevectors, with the long-ranged forces of the Born charges. A mode's diffusivity sums its couplings to the others by the heat flux, and we gave that sum's delta function a Gaussian's standard deviation of 1.4 meV, which is four spacings of the lower half of the modes. The modes have Bose–Einstein statistics, and the structure is frozen at every temperature. Anharmonicity, the long free paths of sound waves, any electrons' heat and a film's interfaces are left out.", "known_error": "It usually reads low, and it failed its check on films. For about 55 bulk oxide glasses at room temperature, it gave a median 0.8 of the measured value, and 0.65 to 1.1 for eight in ten. About a quarter of those were measured as diffusivities, which we multiplied by our own heat capacities. For 19 oxide and nitride films the median was 0.8 too, but that range was 0.5 to 1.6, and it predicted the changes between one laboratory's films no better than assuming none. In–Zn and In–Ga–Zn oxides read 0.45 to 0.75, and no oxide of Hf or Zr could be checked. Other temperatures are nearly unchecked, and the cold values can be much lower still, as Si₃N₄'s was at 100 K.", "at_300_k_w_per_m_k": 0.869, "along_x_y_and_z_at_300_k_w_per_m_k": [0.826, 0.934, 0.847], "by_temperature_w_per_m_k": {"100 K": 0.377, "150 K": 0.555, "200 K": 0.691, "250 K": 0.793, "300 K": 0.869, "400 K": 0.969, "500 K": 1.03, "600 K": 1.06}}, "dielectric_response": {"method": "Perturbation theory in r²SCAN+rVV10 by our DFT code, on a shifted 2×2×2 mesh, with the ions' part from the harmonic modes at Γ. One soft mode can dominate that part in a cell.", "known_error": "These weren't themselves checked against measurements. In 356 oxide cells both constants were a median 2% above those of a method in VASP, whose static constant erred by about 25% against measured oxides. That one was 1.6 to 1.8 times too high for five of nine films with much La or Zr, and only 0.4 to 0.6 of the four highest measured constants, those of Nb₂O₅, SrTa₂O₆, LaLuO₃ and a bismuth borate.", "electronic_dielectric_constant": 2.98, "static_dielectric_constant": 9.27, "mean_born_charges_e": {"Al": 2.85, "Hf": 4.53, "O": -1.93, "Si": 3.33}}, "run_times": ["r²SCAN+rVV10 relaxation, perturbation theory with a field and Allen–Feldman sums in our DFT code (102 atoms): 547 s on 16 vCPUs (AMD EPYC)."]}